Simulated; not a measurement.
{"formula": "Fe4Rh3Pt", "space_group": "Pmma", "property": "relaxed structure and formation energy", "method": {"name": "r²SCAN", "program": "dft", "known_error": "On magnetic metals in our tests, it missed measured formation enthalpies by 0.08 eV per atom and volumes by 2% on average. Its competing phases and elements may have used any of our builds. Put on one zero, their energies agreed within 0.13 meV per atom in nine of ten, but about one magnetic run in fifty ended in another state."}, "notes": ["The values with spin–orbit coupling rest on a further run, with no atom moved and the spins started along c. All the others leave it out.", "The hull is built from a list of measured and predicted phases of these elements, in the same method. Most of those were relaxed by a learned potential and then loosely by DFT, which in a few left the potential's cell as it was.", "In our tests the cohesive energies of 22 transition metals missed by 0.4 eV per atom on average, and a compound carries its elements' errors in proportion.", "The states at the Fermi level are averaged over about 0.1 eV.", "A label such as Fe1 counts that element's sites, in the structure's order.", "The formation energy is relative to ferromagnetic bcc Fe, fcc Rh and fcc Pt.", "Our list of phases has no other structure of this formula, so none was compared.", "r²SCAN puts the magnetic metals Cr, Fe and Co too low in energy beside many of their compounds, so one that has been made can seem unstable, most of all where that element is among its competing phases. In our tests, the formation energies of CoSb, Co₂P, Zr₂Co, HfCo₂, FeGe, FeSi and Cr₃Si lay about 0.1 to 0.2 eV per atom above measured ones, but those of Pt's alloys with Cr or Fe (CrPt₃, FePt, FePt₃ and Fe₃Pt) lay about as far below.", "The magnetic orders were compared without spin–orbit coupling, which is strong on Rh, and can change which is lowest.", "r²SCAN can give a metal moments that are too large, or that the real one lacks, and can choose the wrong order."], "structure": {"cell": {"a": 8.595, "b": 5.835, "c": 4.334}, "sites": [["Fe", "4g", 0, 0.2497, 0], ["Fe", "4k", 0.25, 0.2476, 0.4567], ["Rh", "2c", 0, 0, 0.5], ["Rh", "2e", 0.25, 0, 0.9651], ["Rh", "2f", 0.25, 0.5, 0.9468], ["Pt", "2d", 0, 0.5, 0.5]], "relaxed_in": "r²SCAN", "before_relaxation": {"source": "a calculated one from the Alexandria database", "space_group": "Pmma", "cell": {"a": 8.673, "b": 5.782, "c": 4.397}, "sites": [["Fe", "4g", 0, 0.2496, 0], ["Fe", "4k", 0.25, 0.2476, 0.4277], ["Rh", "2c", 0, 0, 0.5], ["Rh", "2e", 0.25, 0, 0.9371], ["Rh", "2f", 0.25, 0.5, 0.9262], ["Pt", "2d", 0, 0.5, 0.5]]}}, "values": {"formation_energy_eV_per_atom": -0.217, "energy_above_hull_meV_per_atom": 45, "cohesive_energy_eV_per_atom": 5.3, "band_gap_eV": 0.0, "states_at_fermi_level_per_eV_per_atom": 0.77, "unenhanced_sommerfeld_coefficient_mJ_per_K2_per_mol_of_atoms": 1.82, "density_g_per_cm3": 11.11, "volume_Å3_per_atom": 13.58, "magnetic_order": "ferromagnetic", "kind_of_order_is_decided_in_this_method": true, "net_moment_μB_per_formula_unit": 16.64, "formation_energy_with_spin_orbit_eV_per_atom": -0.212, "band_gap_with_spin_orbit_eV": 0.0, "states_at_fermi_level_with_spin_orbit_per_eV_per_atom": 0.77, "dimensions_of_bonding": 3, "is_polar": false, "nearest_neighbours_Å": {"Fe–Rh": 2.57, "Fe–Pt": 2.61}, "neighbours": {"Fe1": "6 Rh (2 at 2.60 and 4 at 2.61 Å), 2 Pt at 2.61 Å and 4 Fe (1 at 2.91 and 3 at 2.92 Å)", "Fe2": "6 Rh at 2.57 to 2.66 Å, 2 Pt at 2.61 Å and 4 Fe (1 at 2.89, 2 at 2.92 and 1 at 2.95 Å)", "Rh1": "8 Fe (4 at 2.60 and 4 at 2.61 Å), 2 Pt at 2.92 Å and 2 Rh at 2.95 Å", "Rh2": "8 Fe (2 at 2.57, 4 at 2.60 and 2 at 2.63 Å) and 4 Rh (2 at 2.92 and 2 at 2.95 Å)", "Rh3": "8 Fe (2 at 2.58, 4 at 2.61 and 2 at 2.66 Å), 2 Pt at 2.89 Å and 2 Rh at 2.92 Å", "Pt": "8 Fe at 2.61 Å and 4 Rh (2 at 2.89 and 2 at 2.92 Å)"}, "lowest_mixture_of_other_formulas": [{"formula": "FeRh", "space_group": "Pm-3m", "share_of_atoms": 0.75, "formation_energy_eV_per_atom": -0.235, "structure_is_from": "the Materials Project"}, {"formula": "FePt", "space_group": "P4/mmm", "share_of_atoms": 0.25, "formation_energy_eV_per_atom": -0.341, "structure_is_from": "the Materials Project"}], "energy_above_that_mixture_meV_per_atom": 45}, "notes_on_the_results": {"notes": ["DFT reaches this structure both by itself and after a learned potential has taken the relaxation's first steps. No distortion of lower symmetry was looked for, except any that an order of spins or orbitals brings, so the crystal may be unstable against one."]}, "run_times": {"relaxation_and_ground_state": ["The learned potential PET-OMat, first guess at the structure, which DFT may not use (16 atoms): 9 s on 4 vCPUs (AMD EPYC).", "r²SCAN single point, 4 runs (16 atoms): from 22 s to 42 s (both of those: 48 k-points, spin-polarised) on 4 vCPUs (Intel Xeon), summing to 2.3 min.", "r²SCAN single point, 37 runs (spin-polarised): from 7 s (16 atoms, 210 k-points, light settings) to 1.9 min (32 atoms, 128 k-points, light settings) on 16 vCPUs, summing to 27 min.", "r²SCAN relaxation, 7 runs (16 atoms, spin-polarised): from 33 s (72 k-points, 5 steps) to 82 s (180 k-points, 7 steps) on 16 vCPUs (Intel Xeon), summing to 6.9 min.", "r²SCAN single point with band energies (16 atoms, 384 k-points, bands at 205 k-points, spin-polarised): 59 s on 16 vCPUs (Intel Xeon).", "r²SCAN single point with density of states (16 atoms, 108 k-points, 864-point k-mesh for the density of states, spin-polarised): 42 s on 16 vCPUs (Intel Xeon).", "r²SCAN+SOC single point with density of states (16 atoms, 108 k-points, 864-point k-mesh for the density of states): 2.3 min on 16 vCPUs (Intel Xeon).", "Together these used 10 vCPU-hours."]}}